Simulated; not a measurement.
{"formula": "MnNi4Pt", "space_group": "F-43m", "property": "magnetic ground state among collinear orders", "method": {"name": "r²SCAN", "program": "dft", "known_error": "On metals of V to Ni other than oxides and halides in our tests, it told rightly whether a magnet has a net moment or is an antiferromagnet in 82 of 96, made strong magnets' net moments 14% too large on average, and gave moments to 13 of 22 that have no magnetic order. Its competing phases and elements may have used any of our builds. Put on one zero, their energies agreed within 0.13 meV per atom in nine of ten, but about one magnetic run in fifty ended in another state."}, "notes": ["The moments are spins alone, and a site's is that within a sphere whose radius is about 0.4 of its atom's shortest bond.", "The values with spin–orbit coupling rest on a further run, with no atom moved and the spins started along c. All the others leave it out.", "Moments that are too large can reverse the polarisation's sign, as they do in iron.", "In our tests r²SCAN made most magnetic metals' net moments too large, a few by over half. A weak moment can be several times too large, and even a large one may not be real."], "caution": "Some of these results are doubtful; see the notes after them.", "structure": {"cell": {"a": 6.599}, "sites": [["Mn", "4a", 0, 0, 0], ["Ni", "16e", 0.6242, 0.6242, 0.6242], ["Pt", "4c", 0.25, 0.25, 0.25]], "relaxed_in": "r²SCAN", "starting_structure": "a calculated one from the Alexandria database"}, "values": {"magnetic_order": "ferromagnetic", "kind_of_order_is_decided_in_this_method": true, "net_moment_μB_per_formula_unit": 6.74, "magnetisation_T": 1.09, "site_moments_μB": {"Mn": 3.93, "Ni": 0.72, "Pt": 0.23}, "spin_polarisation_at_fermi_level_percent": -71, "with_spin_orbit": {"sizes_of_spin_moments_μB": {"Mn": 3.92, "Ni": 0.68, "Pt": 0.22}, "net_spin_moment_μB_per_formula_unit": 6.57}, "without_it_on_the_same_k_points": {"sizes_of_spin_moments_μB": {"Mn": 3.93, "Ni": 0.69, "Pt": 0.23}, "net_spin_moment_μB_per_formula_unit": 6.61}, "list_of_orders": [{"order": "parallel spins", "energy_meV_per_magnetic_atom": 0}, {"order": "spins opposed in 1/4 of the Mn–Mn pairs at 4.67 Å and half at 6.60 Å", "energy_meV_per_magnetic_atom": 20}, {"order": "spins opposed in 2/3 of the Mn–Mn pairs at 4.67 Å and 1/3 at 6.60 Å", "energy_meV_per_magnetic_atom": 33}, {"order": "spins opposed in 2/3 of the Mn–Mn pairs at 4.67 Å and none at 6.60 Å", "energy_meV_per_magnetic_atom": 44}]}, "ground_state": {"method": "r²SCAN", "program": "dft", "energy_above_hull_meV_per_atom": 115}, "notes_on_the_results": {"notes": ["By their coarse meshes of k-points, the list's energies can be several meV off.", "The polarisation is averaged over about 0.1 eV, and is negative since it favours the minority spin.", "This is the lowest state found from six collinear starts. The list's distances and energies, per Mn or Ni atom, are from rougher runs with fewer k-points, on the structure relaxed from parallel spins. With the two compared states relaxed and with the full k-points, the best other state of short period (spins opposed in half of the pairs at 4.67 Å and all at 6.60 Å) lies 42 meV per Mn or Ni atom higher. An order that turns over less often, as with two layers up and two down, or unevenly, as with one spin in four, lies closer to parallel spins, at +18.0 meV per Mn or Ni atom with the full k-points, but isn't counted as the best other state. At least one more order whose period is longer than the shortest in its direction lies closer too, and isn't counted either. The list leaves out further states, from +46 up.", "By our own fit to the orders' energies, the couplings compete. So a non-collinear order, which this search leaves out, is likely to be lower."]}}